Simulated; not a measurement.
{"formula": "YPd7Ge2", "space_group": "I4/mmm", "property": "Bader charges", "method": {"name": "r²SCAN, with Bader's analysis of the density", "program": "our DFT code", "known_error": "In our tests on over 100 crystals, our DFT code's and VASP's mean charges of an element differed by 0.01 e in the median, and by about 0.3 e at most, in perchlorates, where our DFT code's match a calculation with all the electrons."}, "notes": ["Sites are numbered by element in the order of the structure's list, and are given only where an element's atoms differ by 0.05 e or more.", "A Bader charge is not an oxidation state: in a salt it's usually smaller, and in an alloy it also counts how the atoms share the space.", "Our own script averages the atoms' charges, and gives any maximum of the density on a bond between two like atoms of a non-metal or metalloid to those atoms.", "Electrons between the atoms, as in an electride, count as an atom's unless the density has a maximum there."], "structure": {"cell": {"a": 4.057, "c": 20.315}, "sites": [["Y", "2a", 0, 0, 0], ["Pd", "2b", 0, 0, 0.5], ["Pd", "4d", 0, 0.5, 0.25], ["Pd", "8g", 0, 0.5, 0.1043], ["Ge", "4e", 0, 0, 0.3253]], "relaxed_in": "r²SCAN", "starting_structure": "a calculated one from the Alexandria database"}, "values": {"mean_charges_e": {"Y": 1.75, "Pd": -0.39, "Ge": 0.49}, "charges_of_unlike_sites_e": {"Pd1": -0.61, "Pd2": -0.2, "Pd3": -0.43}, "mean_basin_volumes_Å3": {"Y": 13.2, "Pd": 18.3, "Ge": 13.0}}, "ground_state": {"method": "r²SCAN", "program": "our DFT code", "energy_above_hull_meV_per_atom": 31, "magnetic_order": "none"}, "run_times": {"this_property": ["Our DFT code, r²SCAN single point with Bader charges (10 atoms, 576 k-points): 25 s on 4 vCPUs (AMD EPYC)."]}}